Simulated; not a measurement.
{"formula": "Mn3RuN", "space_group": "Pmmm", "property": "altermagnetism and spin splitting", "method": {"name": "r²SCAN", "program": "dft", "known_error": "Its classing of a given order agreed with a second analysis for all 137 antiferromagnets in our tests, so it is as sure as the calculated order and structure."}, "notes": ["The remaining notes are on the crystal's structure and ground state.", "r²SCAN can give a metal moments that are too large, or that the real one lacks, and can choose the wrong order.", "r²SCAN's large moments on Mn made several metals' volumes over 5% too large in our tests."], "caution": "The crystal's structure or ground state is in some doubt; see the notes after the results.", "structure": {"cell": {"a": 2.772, "b": 3.886, "c": 5.501}, "sites": [["Mn", "1a", 0, 0, 0], ["Mn", "2t", 0.5, 0.5, 0.2682], ["Ru", "1c", 0, 0, 0.5], ["N", "1e", 0, 0.5, 0]], "relaxed_in": "r²SCAN", "starting_structure": "a calculated one from the Alexandria database"}, "values": {"is_altermagnet": false, "largest_spin_moment_within_a_sphere_μB": 3.06}, "ground_state": {"method": "r²SCAN", "program": "dft", "energy_above_hull_meV_per_atom": 61, "magnetic_order": "antiferromagnetic"}, "notes_on_the_results": {"notes": ["In the calculated order, spins are opposed in all of the Mn2–Mn2 pairs at 2.55 Å and in all of the Mn1–Mn1 pairs at 2.77 Å. An element's sites are numbered as they come in the structure. The real crystal's pattern can be another.", "It isn't an altermagnet, since a translation takes one spin's atoms to the other's, which makes the two spins' bands the same at every k-point. None of the orders that were searched is one.", "The remaining notes are on the crystal's structure and ground state.", "In its magnetic order, a distortion shifts atoms by up to 0.09 Å, which is averaged out in the structure that is given."]}}